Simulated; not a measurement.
{"step": "Si3H8* → SiH3SiH2* + SiH3*", "face": "C49-TiSi₂(021)", "about": "Part of a network of reactions for the thermal atomic layer deposition of TiSi2 on itself. The slab was cut from the crystal at rev-vdW-DF2's lattice (a = 3.537, b = 13.585, c = 3.572 Å), and is 8.6 Å thick, with its lowest 56% of atoms held and Si outermost. In rev-vdW-DF2 it had the lowest surface energy, by only 0.1%, of 34 endings of 9 low-index faces that aren't polar, each in its smallest cell, at chemical potentials midway between those of the film's equilibria with its two neighbouring solids. In rev-vdW-DF2's tests of this slab with Cl, CO and an adatom, a finer k-mesh than the energies' moved an energy of adsorption by up to 0.010 eV (0.7%), a wider cell (where the site was the same) by 0.01 eV (0.8%), and more held layers by 0.04 eV (3.3%), where the percentages are of those energies' mean size. By rev-vdW-DF2's static energies this ending would take up more Si even at the film's Si-poor limit, so a lone fragment here binds to a face that would probably be partly covered. The solid TiSi2 of a cycle's reactions is the usual form, against which this one's static energy is -0.015 eV an atom in rev-vdW-DF2. The film is taken to be this form of the crystal, though it may grow in another, or be amorphous.", "method": "Plane-wave PAW DFT in our DFT code. rev-vdW-DF2 made the structures and vibrations, from starts that learned potentials proposed, and r²SCAN+rVV10, optB88-vdW and RPBE are single points on those structures. optB88-vdW is close kin to rev-vdW-DF2, so their agreement shows little, and RPBE has no dispersion, so it binds large fragments too weakly. A star marks what is adsorbed. Each fragment is alone in its cell on a clean face, where a film that grows is crowded and rough. Energies are electronic, with no zero-point energy unless they say so. The slab is Ti30Si60, with its lowest 50 atoms held, in a cell of 1.36 nm² by 27.5 Å, with a dipole correction. Its k-mesh is 2×2 shifted for structures and 3×3 for energies, which are extrapolated from a Gaussian smearing of 0.2 eV. Each energy had a search for lower electronic states. rev-vdW-DF2's also tested for a magnet, and the other methods have spin only where it found one. Wavenumbers are with the slab held still, so by the reduced mass the stretch of a bond to one of its atoms is too low, by up to about half where that atom is much the lighter. Reactants and products are each at their lowest found, and apart, from runs that aren't among those timed here. For a metal complex that any cycle doses, a whole silane, H2, O2, O3 and N2O, that is only among the forms in which it lands from the gas. Free molecules and solids were relaxed in rev-vdW-DF2 too, in cells and meshes of their own, and each method has one cutoff for them and the slab. Atoms count as bonded within 1.22 times the sum of their covalent radii plus 0.1 Å, and hollows of different stacking aren't told apart.", "search": "The learned potential PET-MAD began 18 scans and 40 guesses with the bonds half made, and refined the lowest, which it also tried at 24 other places. Another learned potential climbed from 32 copies of the lowest tops. DFT tried 2 of the lowest paths, and a lower one may exist. Moves between sites and conformers are taken to be faster than the step. One calculator jumped between all these structures, which is the likely cause of any warning on its trajectory's energy.", "known_errors": ["Against 15 barriers of small molecules on Ru, Rh, Ir and NiAl, derived from measurements (three are those of functionals that match molecular beams, one of them RPBE), the mean absolute error was 0.41 eV (46% of the mean size) in rev-vdW-DF2, 0.50 (55%) in r²SCAN+rVV10, 0.35 (39%) in optB88-vdW and 0.16 (18%) in RPBE. On average rev-vdW-DF2 put the 7 from the gas 0.56 eV (77%) too low, the 5 splittings on the surface 0.29 eV (31%) too low and the 3 recombinations 0.28 eV (22%) too high. In rev-vdW-DF2, 29 differences between them of over 0.2 eV (0.87 on average) were 58% off, and 86% had the right sign. So rev-vdW-DF2 missed our pass mark (0.2 eV and 25%, with differences under 50% off and 85% right in sign). RPBE met it. Trends between faces are barely tested. No measured case had a halogen, a precursor or a large ligand, or was on Mo or a silicide.", "A random 162 steps were searched again on PET-MAD alone, about three times as hard and from another seed. In rev-vdW-DF2 its top was over 0.1 eV lower (about 14% of a typical barrier) in 24, and that much higher in 11. Only 10 of the lower ones were converged saddles that lead to the products, and those were at most 0.5 eV lower.", "As a test of the program alone, VASP made r²SCAN+rVV10 single points on the same structures for 1099 steps of smaller fragments without spin. Its barriers differed from our DFT code's by a mean 0.004 eV (0.6% of their mean size), and by at most 0.03."], "outcome": "The top is a saddle that was converged on DFT's forces, with a negative curvature along its mode. DFT relaxations from its two sides gave the structures before and after it. Those could stop at 0.05 eV/Å, so either may be a shelf and no true minimum. The Si–Si distance is already 2.96 Å in the minimum before this saddle, which is past what counts as a bond. DFT also followed that first stretch, and its top lies 0.15 eV lower in rev-vdW-DF2, though that is no converged saddle.", "top_above_the_reactants_eV": {"rev-vdW-DF2": 0.16, "r²SCAN+rVV10": 0.2, "optB88-vdW": 0.17, "RPBE": 0.16, "range": "0.04 eV, 23% of their mean size (0.04 eV without RPBE)"}, "top_above_the_free_molecule_eV": {"rev-vdW-DF2": -0.85, "r²SCAN+rVV10": -0.9, "optB88-vdW": -0.65, "RPBE": 0.43, "range": "1.33 eV, 188% of their mean size (0.25 eV without RPBE)", "signs": "differ, but only by RPBE's"}, "rates": {"about": "By transition-state theory, at kT/h over the highest in free energy of the top and the two sides, with no tunnelling, diffusion or count of equivalent paths. Where two fragments meet, a constant is per site, and is to be multiplied by both coverages. The adsorbate's atoms vibrate harmonically on a rigid slab, with imaginary modes and those under 50 cm⁻¹ raised to that, which understates the entropy of what is loosely bound.", "°C": [200, 300, 400], "forward": {"rev-vdW-DF2_zero_point_change_to_the_top_eV": -0.06, "rev-vdW-DF2_prefactor_over_the_top_at_300_°C_per_s": "4.0e+12", "log10_rate_constant_per_s": {"rev-vdW-DF2": [11.5, 11.7, 11.9], "r²SCAN+rVV10": [11.1, 11.4, 11.6], "optB88-vdW": [11.3, 11.6, 11.8], "RPBE": [11.4, 11.7, 11.8], "range": [0.4, 0.3, 0.3], "range_without_RPBE": [0.4, 0.3, 0.3]}}, "backward": {"rev-vdW-DF2_zero_point_change_to_the_top_eV": -0.1, "rev-vdW-DF2_prefactor_over_the_top_at_300_°C_per_s": "2.8e+13", "log10_rate_constant_per_s": {"rev-vdW-DF2": [0.3, 2.7, 4.4], "r²SCAN+rVV10": [-0.6, 1.9, 3.7], "optB88-vdW": [0.3, 2.6, 4.3], "RPBE": [1.7, 3.8, 5.3], "range": [2.3, 1.9, 1.6], "range_without_RPBE": [0.9, 0.8, 0.7]}}, "from_the_gas": {"about": "Of an ideal gas that is trapped at every collision, and then either leaves or takes this step, on 15 sites a nm².", "collisions_per_site_and_s_at_10_Pa": [8400.0, 7600.0, 7000.0], "log10_chance_per_collision": {"rev-vdW-DF2": [0.0, 0.0, 0.0], "r²SCAN+rVV10": [0.0, 0.0, 0.0], "optB88-vdW": [0.0, -0.1, -0.5], "RPBE": [-9.8, -9.0, -8.5], "range": [9.8, 9.0, 8.5], "range_without_RPBE": [0.0, 0.1, 0.5]}}}, "in_rev-vdW-DF2": {"apart": {"Si3H8*": "Si to 1 Si and 1 Ti (×2); H to 1 Ti; H to 1 Si and 1 Ti", "SiH3SiH2*": "Si to 1 Si and 1 Ti; H to 1 Ti (×2); Si to 1 Ti", "SiH3*": "Si to 1 Si and 1 Ti; H to 1 Ti"}, "along_the_path": {"before": {"eV_against_the_top_on_the_structures_mesh": -0.15, "parting_Si1–Si5_Å": 2.96, "bonded": "Si to 1 Si and 1 Ti (×2); H to 1 Ti; H to 1 Si and 1 Ti"}, "top": {"eV_against_the_top_on_the_structures_mesh": 0.0, "parting_Si1–Si5_Å": 3.11, "bonded": "Si to 1 Si and 1 Ti (×2); H to 1 Si and 1 Ti; H to 1 Ti"}, "after": {"eV_against_the_top_on_the_structures_mesh": -0.31, "parting_Si1–Si5_Å": 3.87, "bonded": "Si to 2 Si and 1 Ti; H to 1 Si and 2 Ti; Si to 1 Si and 1 Ti; H to 1 Ti"}}, "at_the_top": {"bonds_to_the_slab_Å": {"Si1–Si(s)": [2.4], "Si1–Ti(s)": [2.58], "H3–Si(s)": [1.8], "H3–Ti(s)": [1.85], "Si5–Si(s)": [2.39], "Si5–Ti(s)": [2.7], "H6–Ti(s)": [1.91]}, "own_bonds_Å": {"Si1–H2": 1.5, "Si1–H3": 1.89, "Si1–H4": 1.5, "Si5–H6": 1.68, "Si5–H7": 1.51, "Si5–Si8": 2.36, "Si8–H9": 1.5, "Si8–H10": 1.49, "Si8–H11": 1.49}, "bader_charge_e": -0.65, "bader_charges_e": {"Si1": 1.32, "Si5": 0.86, "Si8": 2.01}, "work_function_eV": {"clean": 4.95, "with_it": 4.64}, "d_band_centre_of_the_bonded_atoms_when_clean_eV": 1.01, "largest_move_of_a_slab_atom_Å": 0.19, "wavenumbers_cm-1": "177i 59 78 124 150 153 181 215 249 297 415 425 460 476 479 538 597 617 700 763 831 895 909 915 989 1189 1332 2050 2098 2109 2129 2145 2158"}}, "notes": ["Past the top further bonds part, to give SiH3SiH2* + SiH2* + H*, so the path doesn't end at the equation's products, and any backward rate follows only from detailed balance.", "In RPBE the reactant lies above the free molecule at this structure, so that method's rates here mean little."], "run_times": ["a search for a fragment's poses with the learned potential PET-MAD (101 atoms): 1,217 s on 16 vCPUs (Intel Xeon).", "a search for a step's saddles with the learned potential PET-MAD (101 atoms): 840 s on 16 vCPUs (Intel Xeon).", "rev-vdW-DF2 search for a saddle and its ends in our DFT code, with the learned potential PET-MAD choosing the steps, 4 runs (101 atoms): 245 to 685 s each on 16 vCPUs (AMD EPYC, Intel Xeon).", "rev-vdW-DF2 relaxation of a slab in our DFT code (90 atoms): 52 s on 16 vCPUs (Intel Xeon).", "rev-vdW-DF2 single point on a slab in our DFT code, with a search for lower electronic states, 3 runs (90 to 101 atoms): 22 to 414 s each on 16 vCPUs (AMD EPYC, Intel Xeon).", "r²SCAN+rVV10 single point on a slab in our DFT code, with a search for lower electronic states, 2 runs (90 to 101 atoms): 124 to 149 s each on 16 vCPUs (AMD EPYC).", "optB88-vdW single point on a slab in our DFT code, with a search for lower electronic states, 2 runs (90 to 101 atoms): 53 to 68 s each on 16 vCPUs (AMD EPYC, Intel Xeon).", "RPBE single point on a slab in our DFT code, with a search for lower electronic states, 2 runs (90 to 101 atoms): 38 to 48 s each on 16 vCPUs (AMD EPYC).", "searches for saddles and their ends with a learned potential, and not DFT (101 atoms): 22 s on one shared H100.", "rev-vdW-DF2 force constants of an adsorbate by finite differences in our DFT code, 2 runs (101 atoms): 670 to 1,100 s each on 16 vCPUs (Intel Xeon)."]}